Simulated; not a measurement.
{"formula": "Cu3Ga", "space_group": "Imm2", "property": "relaxed structure and formation energy", "method": {"name": "r²SCAN", "program": "dft", "known_error": "On alloys and other crystals with few anions or none in our tests, it missed measured formation enthalpies by 0.05 eV per atom and volumes by 1.5% on average. Its competing phases and elements may have used any of our builds. Put on one zero, their energies agreed within 0.13 meV per atom in nine of ten, but about one magnetic run in fifty ended in another state."}, "notes": ["A learned potential took the relaxation's first steps, and DFT finished it. No distortion of lower symmetry was looked for, except any that an order of spins or orbitals brings, so the crystal may be unstable against one.", "The hull is built from a list of measured and predicted phases of these elements, in the same method. Most of those were relaxed by a learned potential and then loosely by DFT, which in a few left the potential's cell as it was.", "In our tests the cohesive energies of 22 transition metals missed by 0.4 eV per atom on average, and a compound carries its elements' errors in proportion.", "The states at the Fermi level are averaged over about 0.1 eV.", "A label such as Cu1 counts that element's sites, in the structure's order.", "The formation energy is relative to fcc Cu and α-Ga."], "structure": {"cell": {"a": 2.728, "b": 8.307, "c": 4.309}, "sites": [["Cu", "2a", 0, 0, 0], ["Cu", "4d", 0, 0.2506, 0.3684], ["Ga", "2b", 0, 0.5, 0.9972]], "relaxed_in": "r²SCAN", "before_relaxation": {"source": "a calculated one from the Alexandria database", "space_group": "Imm2", "cell": {"a": 2.709, "b": 8.439, "c": 4.451}, "sites": [["Cu", "2a", 0, 0, 0], ["Cu", "4d", 0, 0.2512, 0.3521], ["Ga", "2b", 0, 0.5, 0.9967]]}}, "values": {"formation_energy_eV_per_atom": -0.073, "energy_above_hull_meV_per_atom": 32, "cohesive_energy_eV_per_atom": 3.7, "band_gap_eV": 0.0, "states_at_fermi_level_per_eV_per_atom": 0.26, "unenhanced_sommerfeld_coefficient_mJ_per_K2_per_mol_of_atoms": 0.61, "density_g_per_cm3": 8.86, "volume_Å3_per_atom": 12.21, "magnetic_order": "none", "dimensions_of_bonding": 3, "is_polar": true, "nearest_neighbours_Å": {"Cu–Cu": 2.54, "Cu–Ga": 2.54}, "neighbours": {"Cu1": "4 Ga (2 at 2.54 and 2 at 2.56 Å) and 8 Cu (4 at 2.54, 2 at 2.62 and 2 at 2.73 Å) [anticuboctahedron]", "Cu2": "9 Cu at 2.54 to 2.73 Å and 3 Ga (2 at 2.55 and 1 at 2.62 Å) [anticuboctahedron]", "Ga": "10 Cu at 2.54 to 2.62 Å and 2 Ga at 2.73 Å [anticuboctahedron]"}, "lowest_mixture_of_other_formulas": [{"formula": "Cu4Ga", "space_group": "Pnma", "share_of_atoms": 0.536, "formation_energy_eV_per_atom": -0.087, "structure_is_by_analogy": true}, {"formula": "Cu9Ga4", "space_group": "P-43m", "share_of_atoms": 0.464, "formation_energy_eV_per_atom": -0.118, "structure_is_from": "the Materials Project"}], "energy_above_that_mixture_meV_per_atom": 29}, "notes_on_the_results": {"notes": ["The crystal lies 32 meV per atom above another structure of this formula, one built by analogy with a form of Cu₃Al, in space group Pmmn. That structure has a formation energy of −0.105 eV per atom and 12.1 Å³ per atom, and is listed with 8 atoms in its primitive cell. On its own mesh of k-points, that structure's gap is zero in r²SCAN.", "No lower state came from starting with parallel spins."]}, "run_times": {"relaxation_and_ground_state": ["The learned potential PET-MAD, first guess at the structure, which DFT may not use (4 atoms): 10 s on 4 vCPUs (Intel Xeon).", "r²SCAN single point, 4 runs (4 atoms): from 3 s (648 k-points, light settings) to 6 s (648 k-points, spin-polarised, light settings) on 4 vCPUs (AMD EPYC), summing to 18 s.", "r²SCAN relaxation (4 atoms, 960 k-points, 6 steps): 10 s on 4 vCPUs (AMD EPYC).", "r²SCAN relaxation (4 atoms, 4,096 k-points, 7 steps): 27 s on 16 vCPUs (Intel Xeon).", "r²SCAN single point with band energies (4 atoms, 960 k-points, bands at 639 k-points): 11 s on 4 vCPUs (AMD EPYC).", "Together these used 10 vCPU-minutes."]}}